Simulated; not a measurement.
{"material": "amorphous SiO₂/largely crystalline HfO₂ with an oxide layer of 50% Ga and 50% In", "family": "dipole layers between amorphous silica and largely crystalline hafnia", "design": {"dopant": "Ga", "codopant": "In", "share": 50}, "added_cations_1e14_per_cm2": {"Ga": 3.63, "In": 3.63}, "method": "Learned potentials made this structure. NEP89 quenched the two films, and PET-MAD relaxed them, and then, with every mass set to 25 u, melted the middle of the stack at 5000 K, held it at 3200 K for 4.5 ps, cooled it to 1400 K in 9 ps and then to 100 K, and relaxed it. r²SCAN at 500 eV (PAW, Γ point, dipole correction) then relaxed it for up to 12 steps, towards 0.12 eV/Å. Atoms tagged 0 stayed where the potentials put them, and those tagged 2 moved as one body. The undoped stacks' and crystalline oxides' values were calculated beforehand in the DFT code, with the same PAW files. A threshold shift is the vacuum step of a blank, which is the same stack with a layer of HfO₂, less this stack's.", "check_against_measurements": "This method missed its check: for six elements, differences between mean shifts were 0.32 V off, where 0.25 was allowed and predicting no change gives 0.44. That supports a large change's direction, and not its size. The other quantities are unchecked. No measured shift was compared for Ga. No measured shift was compared for In.", "limits": "There is no silicon channel, gate metal or fixed charge, and the layer was put at the interface by hand. The potentials have no explicit long-range electrostatics. PET-MAD's energies favour large dipoles more than r²SCAN's do, so it probably exaggerates differences between layers. The slab's free faces can set its gap. The melt's height is fixed by an assumed volume for each oxide, which the added thickness mostly repeats.", "note": "This is one small glass. Its step scatters from glass to glass by 0.6 to 1.2 V, depending on the layer, so only the mean of many is a prediction. A state's shares are as the DFT code divides it among the atoms, and another division would give other shares.", "zero_of_the_shifts": "The blank only adds HfO₂ to HfO₂, which should shift nothing, yet its vacuum step lies 0.26 ± 0.05 V from that of the stack with no layer, for an unknown cause. So the zero of these shifts is unsure by about that much, and those from the blank were mostly more negative than the measured ones. This layer's mean shift is negative from the blank and positive from the stack with no layer, so the calculation doesn't show which way it moves a threshold.", "threshold_shift_of_all_cells_V": {"mean": -0.091, "standard_error": 0.069, "cells": 128, "mean_from_the_stack_with_no_layer": 0.173}, "r2SCAN": {"vacuum_step_hafnia_less_silica_eV": -2.975, "slab_gap_eV": 2.852, "highest_filled_state_shares": {"Si": 0.03, "O": 0.95, "Hf": 0.0, "In": 0.01, "Ga": 0.0}, "lowest_empty_state_shares": {"Si": 0.02, "O": 0.56, "Hf": 0.13, "In": 0.23, "Ga": 0.07}, "threshold_shift_V": 1.734, "largest_force_left_eV_per_angstrom": 0.178, "dopants": {"Ga": {"effective_coordination_number": 4.28, "oxygen_bond_angstrom": 1.873, "share_of_its_oxygens_on_Si": 0.35, "share_of_its_oxygens_on_Hf": 0.71}, "In": {"effective_coordination_number": 4.31, "oxygen_bond_angstrom": 2.092, "share_of_its_oxygens_on_Si": 0.5, "share_of_its_oxygens_on_Hf": 0.61}}, "Si_O_Si_bridges": 38, "oxygens_on_one_Si": 20, "O_O_bonds": 0}, "structure_from_the_learned_potentials": {"cell_angstrom": [10.5, 10.5, 29.0], "elements": "Si Si O O O O Si Si O Si Si Si O O Si O O O O O Si Si Si O Si Si O O Si Si O Si O O O O O Si Si O O O O O O O O O O O Si O Si O O O Si O O O Si O O O O O O O O Si Si O O O O O Hf Hf Hf O O O Hf O O O O O Hf O Hf O Hf O O O O Hf O O Hf O Hf Hf Hf O O Hf Hf O Hf O O O O O Hf O O O O O Hf Hf Hf O Hf O Hf O O O O O O Hf O O O O O Hf O Hf O O In O Ga O O O In O O Ga Ga Ga In O In O O O", "tags": "11101110100010000010101010011111000100001110011001001010010111100110010111211111121212222121212112221222111211222212111221212112221111222222112111111111111111111111", "positions_angstrom": [[6.663, 10.386, 13.5], [8.285, 0.9, 9.368], [4.312, 5.131, 10.629], [2.651, 1.291, 7.354], [0.682, 0.15, 17.87], [9.455, 0.219, 10.181], [4.14, 9.164, 12.86], [8.625, 1.405, 6.245], [2.408, 10.082, 15.781], [2.862, 2.906, 7.285], [1.826, 6.92, 8.637], [10.411, 3.842, 6.195], [3.79, 0.138, 13.465], [6.499, 3.457, 7.518], [7.624, 4.631, 7.562], [4.256, 3.054, 6.363], [7.015, 5.874, 6.738], [8.949, 10.359, 5.822], [3.578, 8.042, 13.93], [7.37, 8.236, 5.696], [7.948, 3.624, 14.312], [3.783, 0.12, 7.392], [2.899, 4.508, 10.064], [3.461, 9.398, 6.36], [9.349, 8.838, 13.614], [7.291, 8.768, 8.903], [8.755, 1.414, 7.888], [10.358, 7.986, 17.796], [7.519, 6.358, 13.321], [7.025, 2.298, 11.697], [7.962, 2.872, 12.917], [5.294, 4.808, 11.863], [2.096, 7.242, 5.491], [6.136, 8.044, 8.012], [7.091, 1.838, 5.758], [8.524, 5.145, 13.999], [9.135, 4.276, 7.108], [0.604, 6.722, 5.979], [6.324, 7.329, 6.549], [3.176, 3.6, 8.743], [0.827, 4.87, 13.419], [6.453, 3.776, 15.002], [7.71, 2.16, 10.263], [7.843, 4.937, 9.126], [9.776, 2.42, 5.613], [7.678, 7.938, 10.238], [1.744, 8.313, 9.503], [1.421, 3.504, 6.778], [3.222, 7.095, 7.814], [5.772, 3.296, 11.619], [3.409, 7.758, 6.336], [8.639, 8.682, 7.943], [1.137, 0.424, 16.284], [4.869, 7.239, 5.827], [3.69, 8.885, 11.336], [10.0, 7.893, 5.714], [8.78, 8.806, 6.295], [2.012, 0.265, 10.634], [7.026, 10.352, 9.15], [4.522, 5.006, 13.259], [0.594, 4.003, 11.998], [6.762, 5.725, 12.005], [1.933, 5.725, 9.668], [5.224, 0.85, 7.167], [3.758, 9.966, 8.853], [2.049, 3.807, 11.24], [10.033, 4.952, 11.216], [0.204, 5.249, 5.358], [0.657, 6.54, 7.596], [2.772, 9.495, 10.079], [5.748, 2.313, 6.646], [0.13, 2.509, 12.377], [4.459, 6.026, 16.27], [6.765, 3.911, 17.786], [7.772, 2.446, 23.637], [6.387, 9.626, 19.896], [10.46, 6.189, 14.513], [6.712, 2.104, 16.502], [3.175, 7.574, 19.793], [8.772, 7.347, 12.914], [3.825, 3.613, 18.336], [2.522, 5.951, 23.63], [0.951, 6.377, 17.484], [10.213, 2.449, 23.579], [1.08, 9.125, 20.05], [7.774, 5.945, 23.632], [2.515, 9.45, 23.634], [10.167, 7.702, 21.623], [8.918, 7.698, 23.209], [10.237, 0.127, 15.585], [6.331, 9.446, 22.109], [1.61, 2.385, 19.976], [8.919, 0.695, 23.211], [1.309, 6.202, 19.849], [7.444, 4.193, 21.82], [6.519, 5.834, 19.806], [7.507, 8.419, 17.331], [3.665, 0.697, 23.21], [4.917, 0.696, 21.625], [7.446, 0.694, 21.823], [2.337, 4.268, 19.561], [4.918, 7.695, 21.622], [3.665, 7.699, 23.206], [3.668, 4.198, 23.211], [7.675, 0.664, 19.362], [8.825, 9.367, 19.382], [8.314, 0.827, 17.441], [1.082, 5.951, 22.103], [7.214, 7.775, 19.151], [7.231, 2.479, 20.092], [6.332, 5.945, 22.108], [7.445, 7.697, 21.821], [4.917, 4.196, 21.626], [10.169, 0.697, 21.624], [3.512, 9.596, 19.831], [10.214, 5.95, 23.576], [3.409, 7.839, 15.849], [2.61, 7.549, 17.846], [6.014, 1.027, 18.15], [2.195, 7.701, 21.815], [2.197, 0.7, 21.818], [3.316, 0.82, 18.13], [6.331, 2.443, 22.11], [9.227, 9.442, 16.956], [1.079, 9.451, 22.104], [8.861, 6.493, 19.418], [4.865, 9.875, 18.359], [10.209, 9.451, 23.579], [1.082, 2.449, 22.106], [2.52, 2.45, 23.635], [4.689, 9.366, 16.402], [9.434, 3.391, 18.615], [1.414, 4.433, 17.823], [4.563, 2.031, 15.991], [4.956, 9.446, 23.577], [8.919, 4.194, 23.207], [4.962, 2.446, 23.583], [4.964, 5.95, 23.582], [7.767, 9.446, 23.642], [2.196, 4.199, 21.82], [3.783, 5.679, 19.768], [7.97, 4.274, 19.47], [10.168, 4.195, 21.621], [1.91, 0.416, 19.46], [5.774, 9.09, 13.109], [8.16, 9.884, 13.762], [0.311, 0.612, 11.622], [0.074, 9.354, 12.782], [3.233, 2.394, 17.15], [5.098, 7.774, 18.696], [10.103, 5.325, 16.226], [9.629, 8.135, 15.091], [5.148, 5.318, 18.19], [1.528, 2.079, 16.312], [1.586, 6.842, 15.597], [10.082, 7.952, 19.71], [4.232, 0.344, 15.205], [5.347, 5.333, 14.81], [8.665, 6.182, 10.386], [6.554, 0.857, 12.231], [10.304, 3.271, 16.812], [6.534, 6.711, 14.501], [8.629, 2.811, 15.553], [6.299, 0.663, 14.923]]}, "structure_after_r2SCAN": {"cell_angstrom": [10.5, 10.5, 29.0], "elements": "Si Si O O O O Si Si O Si Si Si O O Si O O O O O Si Si Si O Si Si O O Si Si O Si O O O O O Si Si O O O O O O O O O O O Si O Si O O O Si O O O Si O O O O O O O O Si Si O O O O O Hf Hf Hf O O O Hf O O O O O Hf O Hf O Hf O O O O Hf O O Hf O Hf Hf Hf O O Hf Hf O Hf O O O O O Hf O O O O O Hf Hf Hf O Hf O Hf O O O O O O Hf O O O O O Hf O Hf O O In O Ga O O O In O O Ga Ga Ga In O In O O O", "tags": "11101110100010000010101010011111000100001110011001001010010111100110010111211111121212222121212112221222111211222212111221212112221111222222112111111111111111111111", "positions_angstrom": [[6.481, 10.318, 13.267], [8.282, 0.877, 9.339], [4.186, 5.216, 10.5], [2.651, 1.291, 7.354], [0.315, -0.15, 17.58], [9.429, 0.142, 10.133], [4.06, 8.95, 12.685], [8.625, 1.405, 6.245], [2.036, 9.94, 15.474], [2.862, 2.906, 7.285], [1.826, 6.92, 8.637], [10.411, 3.842, 6.195], [3.616, -0.09, 13.248], [6.499, 3.457, 7.518], [7.624, 4.631, 7.562], [4.256, 3.054, 6.363], [7.015, 5.874, 6.738], [8.949, 10.359, 5.822], [3.485, 7.806, 13.706], [7.37, 8.236, 5.696], [7.609, 3.482, 14.158], [3.783, 0.12, 7.392], [2.802, 4.512, 10.014], [3.461, 9.398, 6.36], [9.12, 8.758, 13.509], [7.291, 8.768, 8.903], [8.755, 1.414, 7.888], [9.875, 7.739, 17.562], [7.248, 6.276, 13.247], [6.802, 2.216, 11.53], [7.724, 2.706, 12.786], [5.138, 4.781, 11.704], [2.096, 7.242, 5.491], [6.136, 8.044, 8.012], [7.091, 1.838, 5.758], [8.195, 4.984, 13.793], [9.135, 4.276, 7.108], [0.604, 6.722, 5.979], [6.324, 7.329, 6.549], [3.176, 3.6, 8.743], [0.876, 4.349, 13.606], [6.116, 3.616, 14.818], [7.661, 2.124, 10.2], [7.843, 4.937, 9.126], [9.776, 2.42, 5.613], [7.672, 7.949, 10.247], [1.679, 8.323, 9.448], [1.421, 3.504, 6.778], [3.222, 7.095, 7.814], [5.617, 3.285, 11.38], [3.409, 7.758, 6.336], [8.639, 8.682, 7.943], [0.755, 0.249, 16.015], [4.869, 7.239, 5.827], [3.675, 8.674, 11.159], [10.0, 7.893, 5.714], [8.78, 8.806, 6.295], [2.02, 0.171, 10.7], [7.026, 10.352, 9.15], [4.31, 4.894, 13.069], [0.605, 3.801, 12.055], [6.549, 5.722, 11.874], [1.797, 5.711, 9.667], [5.224, 0.85, 7.167], [3.758, 9.966, 8.853], [1.986, 3.762, 11.197], [10.087, 5.175, 11.727], [0.204, 5.249, 5.358], [0.657, 6.54, 7.596], [2.754, 9.444, 10.021], [5.748, 2.313, 6.646], [-0.026, 2.349, 12.124], [4.053, 5.825, 16.054], [6.305, 3.69, 17.577], [7.247, 2.208, 23.364], [5.913, 9.383, 19.682], [10.249, 5.896, 13.868], [6.396, 1.888, 16.32], [2.61, 7.375, 19.494], [8.546, 7.216, 12.818], [3.32, 3.391, 18.138], [1.997, 5.712, 23.357], [0.491, 6.271, 16.91], [9.689, 2.21, 23.306], [0.637, 8.871, 19.773], [7.249, 5.706, 23.359], [1.99, 9.211, 23.361], [9.642, 7.463, 21.35], [8.393, 7.459, 22.936], [9.843, 0.021, 15.323], [5.806, 9.207, 21.836], [1.098, 2.161, 19.68], [8.394, 0.456, 22.938], [0.747, 6.002, 19.641], [6.92, 3.954, 21.547], [6.01, 5.594, 19.587], [7.046, 8.336, 17.161], [3.141, 0.458, 22.937], [4.393, 0.457, 21.352], [6.922, 0.455, 21.55], [1.76, 4.088, 19.252], [4.393, 7.456, 21.35], [3.141, 7.46, 22.934], [3.143, 3.959, 22.938], [7.281, 0.392, 19.159], [8.381, 9.088, 19.25], [7.988, 0.662, 17.28], [0.557, 5.712, 21.83], [6.742, 7.555, 18.925], [6.962, 2.236, 19.844], [5.807, 5.706, 21.835], [6.921, 7.459, 21.548], [4.393, 3.958, 21.353], [9.644, 0.458, 21.351], [3.054, 9.36, 19.574], [9.69, 5.711, 23.304], [3.066, 7.639, 15.582], [2.139, 7.365, 17.514], [5.648, 0.769, 17.928], [1.671, 7.463, 21.542], [1.672, 0.462, 21.545], [2.924, 0.606, 17.908], [5.806, 2.204, 21.837], [8.826, 9.266, 16.713], [0.554, 9.212, 21.831], [8.342, 6.241, 19.166], [4.452, 9.65, 18.132], [9.685, 9.212, 23.306], [0.558, 2.211, 21.833], [1.996, 2.211, 23.362], [4.306, 9.186, 16.164], [9.074, 3.406, 18.268], [1.033, 4.402, 17.452], [4.241, 1.804, 15.77], [4.432, 9.207, 23.304], [8.394, 3.956, 22.934], [4.438, 2.207, 23.31], [4.439, 5.711, 23.31], [7.242, 9.208, 23.369], [1.672, 3.961, 21.547], [3.216, 5.479, 19.508], [7.561, 4.089, 19.189], [9.644, 3.957, 21.348], [1.478, 0.186, 19.192], [5.685, 8.942, 12.946], [8.033, 9.902, 13.298], [0.252, 0.366, 11.596], [-0.034, 9.072, 12.748], [2.887, 2.163, 16.906], [4.625, 7.548, 18.44], [9.799, 5.177, 15.686], [9.136, 8.087, 15.003], [4.653, 5.079, 18.002], [1.164, 1.89, 16.122], [1.202, 6.823, 15.094], [9.648, 7.619, 19.437], [3.892, 0.142, 14.992], [5.055, 5.191, 14.655], [8.592, 6.169, 10.448], [6.199, 0.812, 12.036], [9.987, 3.186, 16.475], [6.267, 6.574, 14.44], [8.281, 2.653, 15.384], [6.141, 0.496, 14.741]]}, "run_times": ["melt and quench of 2 cells with the learned potential PET-MAD, 64 runs (164 atoms): 2,065 to 4,685 s each on 4 vCPUs (AMD EPYC, Intel Xeon).", "r²SCAN relaxation, 128 runs (164 atoms): 97 to 764 s each on 16 vCPUs (AMD EPYC, Intel Xeon).", "HSE06 single point, 4 runs (164 atoms): 404 to 773 s each on 16 vCPUs (AMD EPYC, Intel Xeon)."]}